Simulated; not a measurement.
{"formula": "Na4ThSe4", "space_group": "C2/m", "property": "orbital make-up of the electronic states", "method": {"name": "r²SCAN+rVV10, with Löwdin's projections of the states", "program": "our DFT code", "known_error": "In our tests on 61 crystals, our DFT code and VASP agreed within 0.05 eV on a centre and 1 point on a share nine times in ten, but another choice of orbitals often changes a share by 10 to 60% of itself, and typically moves a centre by 0.1 eV, or by 0.3 for an early metal's d and 0.7 for a metal's p."}, "notes": ["Our DFT code projects the states on free atoms' orbitals, made orthogonal by Löwdin's method, and our own script averages over energy, so counts and shares are approximate.", "A shell's centre is the mean energy of the middle 80% of its filled states, over all its element's atoms, and its marks are the means around their 10% and 90% points. Its count includes its share of the bonds, so a formally empty shell has one too.", "Energies are from the valence-band top, and states are counted down to −12 eV, or −17 for Th 6d and Se 4p. A shell may have gaps between its marks, so its centre is a mean and needn't be a level. Weight in a distant band can pull a mark far out, and the centre too.", "The shares of the highest filled and the lowest empty state are means over any states that are degenerate with them. Those within 0.3 eV can differ, since a flatter band nearby can outweigh that state.", "In reality the 5f states of Th are much changed by spin–orbit coupling and by correlation, which are left out, so their figures are only a rough guide.", "The rest of the states lies in shells that aren't named, such as most elements' outer s, or in no orbital, as between the atoms. Most metals' empty p shells aren't projected on, so their neighbours' counts and shares take in part of that weight.", "The d shell of Th is wide enough to take in part of the neighbours' states, so its weight in the filled states can be too high.", "The f shell of Th is empty in the free atom, so its count is mixed in from other states, and its weight in the filled states depends much on the projection.", "r²SCAN puts the empty f levels of Th too low, so their share of the lowest empty states can be too high.", "These states are calculated without spin–orbit coupling, which would split Se 4p, Th 5f and Th 6d.", "The remaining notes are on the crystal's structure and ground state.", "The gap in r²SCAN+rVV10 is typically 20 to 30% too narrow, by our tests."], "values": {"filled_shells": {"Th 6d": {"electrons_per_atom": 2.3, "centre_eV": null, "lower_mark_eV": null, "upper_mark_eV": -1.0}, "Th 5f": {"electrons_per_atom": 0.6, "centre_eV": -0.81, "lower_mark_eV": -3.4, "upper_mark_eV": -0.2}, "Se 4p": {"electrons_per_atom": 5.0, "centre_eV": -1.19, "lower_mark_eV": -2.4, "upper_mark_eV": -0.3}}, "shares_within_0.3_eV_of_the_valence_band_top_percent": {"Se 4p": 92, "Th 5f": 4, "Th 6d": 2, "the rest": 2}, "shares_within_0.3_eV_of_the_conduction_band_bottom_percent": {"Th 6d": 69, "Se 4p": 9, "Th 5f": 9, "the rest": 13}, "shares_of_the_highest_filled_state_percent": {"Se 4p": 93, "Th 5f": 6, "the rest": 1}, "shares_of_the_lowest_empty_state_percent": {"Th 6d": 76, "Se 4p": 9, "the rest": 16}}, "structure": {"cell": {"a": 14.109, "b": 4.314, "c": 10.35, "beta": 122.34}, "sites": [["Na", "4i", 0.2032, 0, 0.8191], ["Na", "4i", 0.3616, 0, 0.6103], ["Th", "2a", 0, 0, 0], ["Se", "4i", 0.2143, 0, 0.2854], ["Se", "4i", 0.4203, 0, 0.1142]], "relaxed_in": "r²SCAN+rVV10", "starting_structure": "a calculated one from the Alexandria database"}, "ground_state": {"method": "r²SCAN+rVV10", "program": "our DFT code", "energy_above_hull_meV_per_atom": 54, "magnetic_order": "none"}, "notes_on_the_results": {"notes": ["Part of Th 6d lies far down, among the s bands, which pull its lower mark down to −10.9 eV, and can pull its centre too, which comes out at −2.79 eV, so neither is given as a value."]}, "run_times": {"this_property": ["Our DFT code, r²SCAN+rVV10 single point with density of states (9 atoms, 7×7×7 k-mesh, 14×14×14 k-mesh for the density of states): 1.8 min on 16 vCPUs (Intel Xeon)."]}}